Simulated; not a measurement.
{"formula": "CuTiF6", "space_group": "P-1", "property": "magnetic ground state among collinear orders", "method": {"name": "r²SCAN", "program": "dft", "known_error": "On insulators without a U in our tests, it told rightly whether a magnet has a net moment or is an antiferromagnet in 124 of 135, missed measured ordered moments by 0.4 μB on average, and gave an order to 9 of 22 that really have none. Its competing phases and elements may have used any of our builds. Put on one zero, their energies agreed within 0.13 meV per atom in nine of ten, but about one magnetic run in fifty ended in another state."}, "notes": ["The moments are spins alone, and a site's is that within a sphere whose radius is about 0.4 of its atom's shortest bond.", "A label such as F1 counts that element's sites, in the structure's order."], "caution": "Some of these results are doubtful; see the notes after them.", "structure": {"cell": {"a": 4.99, "b": 5.098, "c": 5.292, "alpha": 62.46, "beta": 89.75, "gamma": 61.78}, "sites": [["Cu", "1a", 0, 0, 0], ["Ti", "1f", 0.5, 0, 0.5], ["F", "2i", 0.1446, 0.1122, 0.2496], ["F", "2i", 0.2476, 0.1194, 0.7429], ["F", "2i", 0.3985, 0.4529, 0.2724]], "relaxed_in": "r²SCAN", "starting_structure": "a calculated one from the Open Quantum Materials Database"}, "values": {"magnetic_order": "antiferromagnetic", "kind_of_order_is_decided_in_this_method": true, "net_moment_μB_per_formula_unit": 0.0, "site_moments_μB": {"Cu": [0.8, -0.8], "F1": [0.04, -0.04], "F2": [0.04, -0.04]}, "list_of_orders_from_another_structure_or_filling": [{"order": "the ground state's order (spins opposed in none of the Cu–Cu pairs at 4.99 Å, none at 5.10 Å and all at 5.29 Å)", "energy_meV_per_magnetic_atom": -1.6}, {"order": "spins opposed in all of the Cu–Cu pairs at 4.99 Å, all at 5.10 Å and all at 5.29 Å", "energy_meV_per_magnetic_atom": -0.5}, {"order": "spins opposed in all of the Cu–Cu pairs at 4.99 Å, none at 5.10 Å and all at 5.29 Å", "energy_meV_per_magnetic_atom": -0.4}, {"order": "parallel spins", "energy_meV_per_magnetic_atom": 0}]}, "ground_state": {"method": "r²SCAN", "program": "dft", "energy_above_hull_meV_per_atom": 0}, "notes_on_the_results": {"notes": ["By their coarse meshes of k-points, the list's energies can be several meV off.", "The runs in the list of orders had another structure, spin state or filling of the orbitals than the ground state, so their energies don't measure the coupling of its spins.", "The crystal's relaxation began in space group R-3 with 8 atoms in the primitive cell, and didn't keep that symmetry.", "Learned potentials relaxed some other structures of this formula and put them higher, and DFT didn't calculate them, so one may still be lower.", "Spins are parallel out to 5.18 Å, and opposed in all of the Cu–Cu pairs at 5.29 Å and in all at 5.39 Å. The spins form alternating (001) layers, 4.5 Å apart.", "This is the lowest state found from 25 collinear starts. The list's distances and energies, per Cu, are from rougher runs with fewer k-points, on one structure close to the final one. With the two compared states relaxed and with the full k-points, this state lies 1.6 meV per Cu below parallel spins. The list leaves out further states, from +0.4 up.", "The starting structure's symmetry leaves electrons in a partly filled degenerate level, so strains that split it were tried too, and led to this state.", "Parallel spins gain 225 meV per Cu on leaving the crystal's symmetry, under which the electrons share a degenerate level's orbitals equally. That comes from filling some of those orbitals rather than others, together with the distortion, and mostly from the filling if the atoms hardly move. The comparison of the orders allows for it.", "Without a U, the gap in r²SCAN of a compound with moments on an open d shell can be several times too narrow."]}}